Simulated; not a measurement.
{"formula": "TiB2", "space_group": "P6/mmm", "property": "the elastic constants, and the bulk, shear and Young's moduli", "method": {"name": "small strains, starting from the crystal as relaxed in revTPSS", "program": "VASP 6.6.1", "run_in": "revTPSS", "as_run": ["VASP strained the relaxed crystal, in revTPSS."], "in_general": "The cell is strained slightly along each independent direction, its atoms are relaxed, and the elastic constants are read from the stresses, in the ground state's own method and magnetic order. The moduli are Hill's means for a dense polycrystal at 0 K. They say how a perfect crystal gives at first, and nothing of when it yields or breaks. Our DFT code, VASP or ABINIT gives the forces and stresses, and our own scripts fit the constants to them. Outside our DFT code they also relax the atoms, and they correct VASP's stress for its cutoff."}, "notes": ["VASP strained the relaxed crystal, in revTPSS."], "values": {"bulk_modulus_in_GPa": 267, "shear_modulus_in_GPa": 275, "Young's_modulus_in_GPa": 614}, "structure": {"cell": {"a": 3.02, "c": 3.193}, "sites": [["Ti", "1a", 0, 0, 0], ["B", "2d", "1/3", "2/3", 0.5]], "relaxed_in": "revTPSS", "starting_structure": "a measured one from the Crystallography Open Database"}, "notes_on_the_results": {"notes": ["Elastic constants in GPa (atoms relaxed under strains of about 2%, x along a and y in the plane of a and b): C₁₁ = 681, C₁₂ = 66.8, C₁₃ = 113, C₃₃ = 473, C₄₄ = 286.", "A polycrystal, by Hill's mean: bulk modulus 267 GPa, shear modulus 275 GPa, Young's modulus 614 GPa, Poisson's ratio 0.12."]}, "run_times": {"this_calculation": ["The learned potential PET-OMat, finite-difference Hessian to precondition DFT's relaxation, 4 runs (3 atoms): 1 to 9 s each on 4 vCPUs (AMD EPYC), summing to 19 s.", "VASP, revTPSS relaxation in a fixed cell for the elastic constants, 4 runs (3 atoms, 13,248 k-points): from 56 s (1 step) to 10 min (2 steps) on 16 vCPUs (AMD EPYC), summing to 18 min.", "Together these used 4.7 vCPU-hours."]}}